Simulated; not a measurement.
{"formula": "CuZn2GaSe4", "space_group": "I-42m", "property": "doping limits", "method": {"name": "r²SCAN supercells of the charged native defects, at one k-point, corrected for their size, and set against HSE06's band edges", "program": "VASP 6.6.1, with our DFT code for the band edges and the permittivity, and pydefect 0.10.1 for the correction", "known_error": "Where two crystals' limits differed by 0.75 eV or more, the one with the lower value had reached the higher measured carrier density in 26 of 26 p-type pairs, mostly against three oxides, and 36 of 47 n-type ones, and in wide gaps the limits can be too hopeful by 0.7 eV or more."}, "notes": ["The limits are from vacancies of Cu, Zn, Ga and Se; interstitial Cu, Zn, Ga and Se; the antisites Se on Cu, Se on Zn, Se on Ga, Cu on Se, Zn on Se, Zn on Cu, Ga on Se, Ga on Cu, Ga on Zn, Cu on Zn, Cu on Ga and Zn on Ga. Net charges are in brackets, with any spin. With its electrons paired, each is taken at its usual charges, or, if it has none, at growing charges of both signs, up to one that is too great for it, and beyond 4 only as far as its ions' full charges lead. Unpaired electrons are tried where one of those states has a level for them. A listed state needn't be the defect's stable one anywhere in the gap, and at a high charge may include carriers that the host traps beside it. The supercell has 48 atoms, and its images lie 10.5 Å apart. There, at one mean-value k-point, away from Γ, VASP relaxed 80 defect structures with PBEsol, and then, with r²SCAN, each defect's best at each charge that it held. A relaxation stops, often at its first step in the second functional, once it is predicted to gain under 4 meV more in the first or 8 meV in the second, and that gain is counted. One that runs out of steps may have up to 50 meV left. The size correction (after Kumagai and Oba) uses a static permittivity of 10.3 to 10.5 by axis.", "A limit is the Fermi level at which the first of these native defects costs nothing, and says nothing of whether a dopant dissolves or is shallow.", "The remaining notes are on the crystal's structure and ground state.", "r²SCAN puts Cu's and Ag's filled d levels too high, so such a compound's gap is typically 0.6 to 1.1 eV too narrow, and can close."], "structure": {"cell": {"a": 5.641, "c": 11.197}, "sites": [["Cu", "2a", 0, 0, 0], ["Zn", "4d", 0, 0.5, 0.25], ["Ga", "2b", 0, 0, 0.5], ["Se", "8i", 0.2492, 0.2492, 0.1226]], "relaxed_in": "r²SCAN", "starting_structure": "a calculated one from the Materials Project"}, "values": {"host_band_gap_eV": 1.8, "p_type_limit_above_valence_band_eV": 0.26, "n_type_limit_below_conduction_band_eV": 0.55, "growth_for_these_limits": "the best for each doping"}, "ground_state": {"method": "r²SCAN", "program": "our DFT code", "energy_above_hull_meV_per_atom": 4, "magnetic_order": "none"}, "notes_on_the_results": {"notes": ["Aligned by the mean electrostatic potential, HSE06's valence-band top lies 0.55 eV below r²SCAN's, and its conduction-band bottom 0.22 eV above r²SCAN's, whose gap is 1.04 eV with the supercell's settings. The chemical potentials are bounded by the crystal's competing phases, calculated in our DFT code with r²SCAN at 0 K. Any lower form of its own formula is ignored. These energies put the crystal 4 meV per atom above its competing phases of other formulas, which is within the functional's error, so it is taken as level with them, which narrows the chemical potentials' range or fixes them.", "p-type limit: 0.26 eV, counted from the valence-band top into the gap. With the Fermi level there, Ga on Zn (+) and Zn on Cu (+) cost nothing. By HSE06's edges that is too near the edge to tell whether p-type doping is hindered. This is with chemical potentials, counted from the elements at 0 K, of −0.42 eV for Cu, −1.64 eV for Zn, −1.76 eV for Ga and −0.06 eV for Se, in equilibrium with solid ZnSe from the Materials Project, solid CuGaSe₂ from the Materials Project, solid Cu₂GaSe₃ from OQMD and solid ZnGa₂Se₄ from the Materials Project. The limit depends on how stable solid Cu₂GaSe₃ really is, for which only a predicted structure was used.", "In that growth, with the Fermi level at the valence-band top, the formation energies, in the order in which the donors would pin it, are −0.26 eV for Ga on Zn (+), −0.25 eV for Zn on Cu (+), 0.13 eV for Ga on Cu (2+), 1.55 eV for Se on Zn (2+), 2.46 eV for Se on Cu (3+), 1.70 eV for interstitial Zn (2+), 2.72 eV for interstitial Ga (3+), 0.94 eV for interstitial Cu (+), 2.03 eV for the Se vacancy (2+), 1.29 eV for Se on Ga (+), 1.39 eV for Se on Zn (+, spin 1/2), 4.25 eV for Ga on Se (3+), 1.52 eV for Se on Cu (+), 1.52 eV for Ga on Cu (+, spin 1/2), 3.09 eV for interstitial Ga (2+, spin 1/2), 3.75 eV for Zn on Se (2+), 4.58 eV for Ga on Se (2+, spin 1/2), 2.74 eV for the Se vacancy (+, spin 1/2), 3.15 eV for Cu on Se (+), 3.34 eV for interstitial Zn (+, spin 1/2), 3.64 eV for interstitial Ga (+), 4.26 eV for Zn on Se (+, spin 1/2) and 4.27 eV for Ga on Se (+). Where a defect costs more at a greater charge, by these energies it never takes that charge with the Fermi level in the gap. Ga on Zn (+) has 4 Se at 2.43 Å, where Zn had 4 Se at 2.45 Å.", "n-type limit: 0.55 eV, counted from the conduction-band bottom into the gap. With the Fermi level there, the Cu vacancy (−) and Cu on Zn (−) cost nothing. This is with chemical potentials, counted from the elements at 0 K, of 0.00 eV for Cu, −0.87 eV for Zn, −0.63 eV for Ga and −0.83 eV for Se, in equilibrium with elemental Cu, solid ZnSe from the Materials Project and solid CuGaSe₂ from the Materials Project.", "In that growth, with the Fermi level at the conduction-band bottom, the formation energies, in the order in which the acceptors would pin it, are −0.55 eV for the Cu vacancy (−), −0.55 eV for Cu on Zn (−), −0.48 eV for Zn on Ga (−), −0.44 eV for the Zn vacancy (2−), −0.25 eV for Cu on Ga (2−), 0.18 eV for Cu on Ga (−, spin 1/2), 0.59 eV for the Ga vacancy (3−), 1.44 eV for the Ga vacancy (2−, spin 1/2), 2.45 eV for the Se vacancy (2−), 4.05 eV for Ga on Se (3−), 6.31 eV for Zn on Se (4−), 3.24 eV for Ga on Se (2−, spin 1/2), 4.90 eV for Zn on Se (3−, spin 1/2), 3.56 eV for Cu on Se (2−, spin 1/2), 1.89 eV for Ga on Zn (−), 3.78 eV for interstitial Se (2−), 3.95 eV for Zn on Se (2−), 2.44 eV for the Se vacancy (−, spin 1/2), 2.71 eV for Cu on Se (−), 2.94 eV for Ga on Se (−), 3.57 eV for Zn on Se (−, spin 1/2) and 3.87 eV for interstitial Se (−, spin 1/2). Where a defect costs more at a greater charge, by these energies it never takes that charge with the Fermi level in the gap. Around the Cu vacancy (−), its 4 nearest Se (at first 2.42 Å away) move about 0.1 Å inwards.", "Se on Cu (2+), Se on Zn (4+), Se on Zn (3+), Se on Ga (3+), Se on Ga (2+), Cu on Se (3+), Cu on Se (2+), Zn on Se (4+), Zn on Se (3+), Ga on Se (5+), Ga on Se (4+) and the Zn vacancy (−) are left out, since each doesn't hold that charge here, and takes electrons from the valence band or from distant atoms. Cu on Se (3−) is left out, since it doesn't hold that charge here, and gives electrons to the conduction band or to distant atoms. Whether a defect holds a charge was tested only in PBEsol or r²SCAN, so a state that is left out might be held with the Fermi level between r²SCAN's band edge and HSE06's. The p-type limit lies beyond r²SCAN's own band edge, so such a state could pin the Fermi level sooner. A hole or an electron in a wide orbital that is made of a band's own states is taken to move with that band's edge from r²SCAN to HSE06. The formation energies above include that change, which is 0.55 eV for Ga on Se (2+, spin 1/2), 0.55 eV for the Ga vacancy (2−, spin 1/2) and 0.22 eV for Cu on Se (2−, spin 1/2)."]}, "run_times": {"this_property": ["Our DFT code, r²SCAN single point (8 atoms, 75 k-points): 8 s on 4 vCPUs (Intel Xeon 6975P-C).", "Our DFT code, HSE06 single point (8 atoms, 75 k-points): 33 s on 16 vCPUs (AMD EPYC).", "Our DFT code, r²SCAN single point with band energies (8 atoms, 5×5×5 k-mesh, bands at 4 k-points): 11 s on 4 vCPUs (AMD EPYC).", "Our DFT code, r²SCAN DFPT Γ-point phonons, permittivity and Born charges with their ground state (8 atoms, 147 k-points, 8×8×8 k-mesh for the density and further k-points of its own for the field's response): 67 s on 16 vCPUs (AMD EPYC).", "pydefect, finite-size charge corrections, 126 runs: 2 to 3 s each on 4 vCPUs, summing to 4.4 min.", "Its runs, timed or not, include those on the perfect crystal, and any on an element, but not those behind its hull of competing phases."]}}